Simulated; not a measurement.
{"formula": "Cs5U2S4ICl8", "space_group": "Immm", "property": "orbital make-up of the electronic states", "method": {"name": "r²SCAN+rVV10, with Löwdin's projections of the states", "program": "our DFT code", "known_error": "In our tests on 61 crystals, our DFT code and VASP agreed within 0.05 eV on a centre and 1 point on a share nine times in ten, but another choice of orbitals often changes a share by 10 to 60% of itself, and typically moves a centre by 0.1 eV, or by 0.3 for an early metal's d and 0.7 for a metal's p."}, "notes": ["Our DFT code projects the states on free atoms' orbitals, made orthogonal by Löwdin's method, and our own script averages over energy, so counts and shares are approximate.", "A shell's centre is the mean energy of the middle 80% of its filled states, over all its element's atoms, and its marks are the means around their 10% and 90% points. Its count includes its share of the bonds, so a formally empty shell has one too.", "In reality the 5f states of U are much changed by spin–orbit coupling and by correlation, which are left out, so their figures are only a rough guide.", "The shares of the highest filled and the lowest empty state are means over any states that are degenerate with them. Those within 0.3 eV can differ, since a flatter band nearby can outweigh that state.", "The rest of the states lies in shells that aren't named, such as most elements' outer s, or in no orbital, as between the atoms. Most metals' empty p shells aren't projected on, so their neighbours' counts and shares take in part of that weight.", "The empty d shell of Cs isn't projected on, so the other atoms' shares take in part of that weight.", "The d shell of U is wide enough to take in part of the neighbours' states, so its weight in the filled states can be too high.", "These states are calculated without spin–orbit coupling, which would split Cs 5p and I 5p.", "The remaining notes are on the crystal's structure and ground state.", "A partly filled 5f shell has several states in r²SCAN, and a calculation can end in one that is up to 0.1 eV per atom above the lowest, with another gap and another ranking of the magnetic orders.", "The ground state's moments on uranium are the spins alone, without the orbital moments that spin–orbit coupling brings. The real moments on uranium, and their order, may be quite different, or they may vanish.", "r²SCAN puts the filled 5f levels of uranium too high and the empty ones too low, so the real gap may be much wider than r²SCAN's, as it was by 1.5 to 2 eV in our tests of three dioxides.", "The ground state leaves out spin–orbit coupling, which may narrow its gap.", "r²SCAN+rVV10 can choose the wrong magnetic order, or give one to a crystal that really has none."], "structure": {"cell": {"a": 7.429, "b": 10.465, "c": 17.278}, "sites": [["Cs", "2a", 0, 0, 0], ["Cs", "8l", 0, 0.2624, 0.3366], ["U", "4j", 0.5, 0, 0.3914], ["S", "8n", 0.2445, 0.4014, 0], ["I", "2b", 0, 0.5, 0.5], ["Cl", "8l", 0, 0.241, 0.1384], ["Cl", "8m", 0.2551, 0, 0.2782]], "relaxed_in": "r²SCAN+rVV10", "starting_structure": "a calculated one from the Materials Project"}, "values": {"filled_shells": {"Cs 5p": {"electrons_per_atom": 6.0, "centre_eV": -8.01, "lower_mark_eV": -8.1, "upper_mark_eV": -7.7}, "U 6d": {"electrons_per_atom": 2.3, "centre_eV": null, "lower_mark_eV": null, "upper_mark_eV": -2.2}, "U 5f": {"electrons_per_atom": 2.9, "centre_eV": -0.79, "lower_mark_eV": -3.2, "upper_mark_eV": -0.1}, "S 3p": {"electrons_per_atom": 4.2, "centre_eV": -3.46, "lower_mark_eV": null, "upper_mark_eV": -1.2}, "I 5p": {"electrons_per_atom": 5.7, "centre_eV": -1.66, "lower_mark_eV": -1.9, "upper_mark_eV": -1.5}, "Cl 3p": {"electrons_per_atom": 5.5, "centre_eV": -3.19, "lower_mark_eV": -4.1, "upper_mark_eV": -2.5}}, "shares_within_0.3_eV_of_the_valence_band_top_percent": {"U 5f": 93, "Cl 3p": 5, "S 3p": 1, "U 6d": 1, "the rest": 1}, "shares_within_0.3_eV_of_the_conduction_band_bottom_percent": {"U 5f": 81, "S 3p": 9, "Cl 3p": 5, "U 6d": 3, "the rest": 2}, "shares_of_the_highest_filled_state_percent": {"U 5f": 91, "Cl 3p": 5, "S 3p": 2, "U 6d": 1, "the rest": 1}, "shares_of_the_lowest_empty_state_percent": {"U 5f": 80, "S 3p": 9, "Cl 3p": 5, "U 6d": 4, "the rest": 2}}, "ground_state": {"method": "r²SCAN+rVV10", "program": "our DFT code", "energy_above_hull_meV_per_atom": 0, "magnetic_order": "antiferromagnetic"}, "notes_on_the_results": {"notes": ["Part of U 6d lies far down, among the s bands, which pull its lower mark down to −15.5 eV, and can pull its centre too, which comes out at −5.83 eV, so neither is given as a value.", "Part of S 3p lies far down, among the s bands, which pull its lower mark down to −6.0 eV, so that isn't given as a value.", "Energies are from the valence-band top, and states are counted down to −12 eV, or −17 for Cs 5p, U 6d, S 3p, I 5p and Cl 3p. A shell may have gaps between its marks, so its centre is a mean and needn't be a level. Weight in a distant band can pull a mark far out, and the centre too.", "The highest energy at which Cs 5p holds most of the states is −7.86 eV, and the next band begins 2.55 eV above that."]}, "run_times": {"this_property": ["Our DFT code, r²SCAN+rVV10 single point with density of states (80 atoms, 3×3×3 k-mesh, 96-point k-mesh for the density of states, spin-polarised): 58 min on 32 vCPUs (AMD EPYC)."]}}